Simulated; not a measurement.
{"material": "Mo₅Si₃ on diamond(001)", "family": "contacts to diamond", "design": {"semiconductor": "diamond", "face": "(001)", "contact": "Mo5Si3", "termination": null}, "name": "Mo₅Si₃ on diamond(001)", "semiconductor": "diamond", "semiconductor_face": "(001)", "contact": "Mo5Si3", "contact_structure": "relaxed from COD 1537674", "contact_space_group": "I4/mcm", "spin": "none, so any magnetic order is left out", "terminating_element": null, "segregated_element": null, "method": "Periodic cells of alternating semiconductor and contact, each with two interfaces and its own orientation of the contact, which takes the strain. The learned potential PET-MAD chose each cell's endings and arrangement. Our DFT code then relaxed all but the semiconductor's middle in r²SCAN (PAW, 480 eV). A barrier joins r²SCAN's Fermi level to the bulk's HSE06 band edges through the electrostatic potential in that middle, with spin–orbit coupling in the valence edge. It and the interface energy are means of the cell's two interfaces. The interface energy is against the bulk semiconductor and the strained contact, whose strain energy is the learned potential's, at the chemical potentials given, which are in the middle of any range that is left free, and against the pure element for any added atoms. That with no reservoir has each cell at the potentials that favour it least, of those that the two crystals allow. A relaxation has settled once its forces are under 0.12 eV/Å and the next step promises under 0.03 eV, or once they are under 0.35 eV/Å and two steps have gained under 0.03 eV.", "check_against_measurements": {"summary": "This method failed its comparison with measurements on such contacts. Against published hole barriers of 38 contacts on bare or terminated diamond, it was 0.62 eV off (root mean square), and 0.31 eV too high on average. The difference between two contacts or terminations was 0.66 eV off, which ties with the 0.67 eV of predicting none. Compounds and interface energies are unchecked. That comparison came before terminated faces were made to keep their order, and a rerun of most of those cases was no better. The calculated gap is 5.30 eV, against a measured 5.47 (as quoted by Baumann and Nemanich, Journal of Applied Physics 83, 2072, 1998). So these values are this method's, and aren't known to be a real contact's.", "properties": {}}, "notes": ["every interface is clean and at 0 K; the search lets the outer 3 to 4 Å of each crystal mix, which for a reactive metal can take up most or all of the contact, as that may be only 11 Å thick", "the search is short and can miss the lowest arrangement, and the barriers have no image lowering or band bending", "the k-mesh is shifted to leave out the zone's centre, so states at a band's very edge aren't sampled; a negative barrier means that the Fermi level lies in the band, and its size is rough", "VASP supplied the band edges' small steps from the k-mesh to the true extrema, and the spin–orbit shift"], "electron_barrier_eV": 4.35, "hole_barrier_eV": 0.95, "hse06_band_gap_eV": 5.3, "interface_energy_J_per_m2": 4.27, "interface_energy_with_no_reservoir_J_per_m2": 4.31, "values_are": "means over the cells", "cells_without_a_result": 0, "barrier_standard_error_eV": 0.1, "barrier_standard_error_is": "from the 0.14 eV by which such a contact's cells usually scatter", "chemical_potentials_against_the_elements_eV": {"C": 0.0, "Mo": -0.32, "Si": -0.53}, "cells": [{"contact_face": "(100)", "contact_strains_percent": [4.5, 2.9], "area_angstrom2": 50.7, "formula": "C157Mo28Si16", "electron_barrier_eV": 4.31, "hole_barrier_eV": 0.99, "interface_energy_J_per_m2": 4.46, "k_mesh": [6, 4, 1], "largest_force_eV_per_angstrom": 0.213, "relaxation_settled": true, "thickest_mixed_layer_angstrom": 0.0, "contact_atoms": 44, "contact_atoms_over_3.6_angstrom_from_the_semiconductors": 27, "structure_from_the_learned_potential": {"lattice_angstrom": [[5.035, 0.0, 0.0], [0.0, 10.071, 0.0], [-1.09, 2.704, 30.862]], "species": ["Si", "Si", "Mo", "Mo", "Mo", "Mo", "Si", "Si", "Mo", "Mo", "Mo", "Mo", "Si", "Si", "C", "C", "C", "C", "C", "C", "C", "C", "C", "C", "C", "C", "C", "C", "C", "C", "C", "C", "C", "C", "C", "C", "C", "C", "C", "C", "C", "C", "C", "C", "C", "C", "C", "C", "C", "C", "C", "C", "C", "C", "C", "C", "C", "C", "C", "C", "C", "C", "C", "C", "C", "C", "C", "C", "C", "C", "C", "C", "C", "C", "C", "C", "C", "C", "C", "C", "C", "C", "C", "C", "C", "C", "C", "C", "C", "C", "C", "C", "C", "C", "C", "C", "C", "C", "C", "C", "C", "C", "C", "C", "C", "C", "C", "C", "C", "C", "C", "C", "C", "C", "C", "C", "C", "C", "C", "C", "C", "C", "C", "C", "C", "C", "C", "C", "C", "C", "C", "C", "C", "C", "C", "C", "C", "C", "C", "C", "C", "C", "C", "C", "C", "C", "C", "C", "C", "C", "C", "C", "C", "C", "C", "C", "C", "C", "C", "C", "C", "C", "C", "C", "C", "C", "C", "C", "C", "C", "C", "Mo", "Mo", "Mo", "Mo", "Si", "Si", "Mo", "Mo", "Si", "Mo", "Mo", "Si", "Mo", "Mo", "Si", "Si", "Mo", "Mo", "Mo", "Mo", "Si", "Si", "Mo", "Mo", "Si", "Mo", "Mo", "Si", "Mo", "Mo"], "cartesian_positions_angstrom": [[-0.001, 4.585, -12.369], [2.52, 8.125, -12.265], [5.025, 2.021, -12.03], [2.507, 0.608, -12.002], [5.035, 7.037, -11.406], [2.513, 5.653, -11.406], [2.51, 3.176, -10.957], [5.035, 9.538, -10.836], [-0.004, 3.945, -9.857], [2.516, 8.838, -9.675], [1.267, 1.381, -9.583], [3.761, 1.382, -9.584], [3.761, 6.191, -9.329], [1.278, 6.191, -9.33], [1.302, 7.554, -8.059], [3.726, 7.554, -8.052], [3.735, 0.033, -8.017], [1.28, 0.026, -8.018], [3.808, 2.937, -7.942], [1.215, 2.938, -7.943], [1.217, 4.602, -7.927], [3.814, 4.605, -7.926], [5.034, 7.593, -7.227], [-0.01, 10.034, -7.204], [2.512, 7.544, -7.153], [2.508, 0.007, -7.148], [2.514, 4.932, -7.13], [2.509, 2.634, -7.134], [5.03, 2.624, -7.074], [0.0, 4.934, -7.055], [5.033, 1.283, -6.278], [5.025, 6.276, -6.276], [2.511, 6.267, -6.271], [5.032, 8.81, -6.252], [2.514, 1.296, -6.272], [2.51, 8.812, -6.235], [2.511, 3.778, -6.131], [5.034, 3.776, -6.09], [3.771, 1.27, -5.367], [1.253, 6.278, -5.367], [1.257, 1.268, -5.369], [3.767, 6.28, -5.363], [3.768, 8.808, -5.362], [1.255, 8.808, -5.355], [1.259, 3.774, -5.266], [3.769, 3.772, -5.272], [1.26, -0.001, -4.464], [3.778, 7.55, -4.464], [3.777, -0.005, -4.466], [1.257, 7.546, -4.462], [1.257, 5.039, -4.43], [1.262, 2.509, -4.433], [3.777, 5.035, -4.432], [3.774, 2.514, -4.431], [2.518, 7.553, -3.561], [2.518, 0.0, -3.561], [2.518, 2.518, -3.561], [2.518, 5.036, -3.561], [0.0, 7.553, -3.561], [0.0, 0.0, -3.561], [0.0, 2.518, -3.561], [5.036, 5.036, -3.561], [2.518, 8.812, -2.67], [2.518, 1.259, -2.67], [2.518, 3.777, -2.67], [2.518, 6.294, -2.67], [0.0, 8.812, -2.67], [0.0, 1.259, -2.67], [5.036, 3.777, -2.67], [5.036, 6.294, -2.67], [3.777, 6.294, -1.78], [3.777, 8.812, -1.78], [3.777, 1.259, -1.78], [3.777, 3.777, -1.78], [1.259, 6.294, -1.78], [1.259, 8.812, -1.78], [1.259, 1.259, -1.78], [1.259, 3.777, -1.78], [3.777, 7.553, -0.89], [3.777, 10.071, -0.89], [3.777, 2.518, -0.89], [3.777, 5.036, -0.89], [1.259, 7.553, -0.89], [1.259, 10.071, -0.89], [1.259, 2.518, -0.89], [1.259, 5.036, -0.89], [0.0, 5.036, 0.0], [0.0, 7.553, 0.0], [0.0, 0.0, 0.0], [0.0, 2.518, 0.0], [2.518, 5.036, 0.0], [2.518, 7.553, 0.0], [2.518, 0.0, 0.0], [2.518, 2.518, 0.0], [0.0, 6.294, 0.89], [0.0, 8.812, 0.89], [0.0, 1.259, 0.89], [5.036, 3.777, 0.89], [2.518, 6.294, 0.89], [2.518, 8.812, 0.89], [2.518, 1.259, 0.89], [2.518, 3.777, 0.89], [1.259, 3.777, 1.78], [1.259, 6.294, 1.78], [1.259, 8.812, 1.78], [1.259, 1.259, 1.78], [3.777, 3.777, 1.78], [3.777, 6.294, 1.78], [3.777, 8.812, 1.78], [3.777, 1.259, 1.78], [1.259, 5.036, 2.67], [1.259, 7.553, 2.67], [1.259, 0.0, 2.67], [1.259, 2.518, 2.67], [3.777, 5.036, 2.67], [3.777, 7.553, 2.67], [3.777, 0.0, 2.67], [3.777, 2.518, 2.67], [2.518, 2.518, 3.561], [2.518, 5.036, 3.561], [2.518, 7.553, 3.561], [2.518, 0.0, 3.561], [5.036, 2.518, 3.561], [5.036, 5.036, 3.561], [5.036, 7.553, 3.561], [0.0, 0.0, 3.561], [5.027, 6.286, 4.429], [5.04, 8.82, 4.441], [2.517, 8.819, 4.445], [2.511, 6.293, 4.442], [0.003, 3.775, 4.449], [2.517, 3.775, 4.453], [-0.001, 1.257, 4.46], [2.518, 1.257, 4.465], [1.24, 6.285, 5.308], [3.779, 6.287, 5.321], [3.781, 8.818, 5.321], [1.256, 8.822, 5.319], [3.781, 3.772, 5.334], [3.779, 1.258, 5.359], [1.259, 3.774, 5.343], [1.257, 1.262, 5.365], [1.242, 7.555, 6.153], [3.774, 7.55, 6.176], [3.779, 5.037, 6.225], [1.264, 5.047, 6.224], [3.787, 2.516, 6.234], [3.776, 10.064, 6.249], [1.27, 2.526, 6.252], [1.259, 10.059, 6.261], [2.464, 7.54, 7.005], [0.021, 7.57, 7.062], [2.53, 5.034, 7.13], [5.031, 2.538, 7.144], [2.547, 2.533, 7.144], [5.039, 5.05, 7.136], [2.513, 10.025, 7.164], [5.036, 10.043, 7.168], [2.509, 8.692, 7.942], [2.51, 6.335, 7.956], [0.023, 6.365, 7.985], [2.549, 3.798, 8.001], [5.03, 3.802, 7.996], [0.023, 1.263, 8.052], [4.996, 8.763, 8.066], [2.54, 1.24, 8.063], [3.643, 8.276, 8.785], [3.769, 6.693, 8.787], [1.28, 6.509, 8.809], [3.804, 1.203, 8.872], [1.285, 1.375, 8.937], [1.314, 3.39, 9.686], [3.853, 4.56, 9.687], [1.437, 8.433, 9.84], [4.159, 9.704, 10.193], [3.855, 2.193, 10.518], [1.346, 5.826, 10.568], [3.917, 6.816, 11.236], [1.391, 1.234, 11.253], [2.701, 9.052, 12.107], [2.64, 3.996, 12.137], [0.123, 4.009, 12.149], [0.24, 8.998, 12.205], [3.959, 1.218, 12.841], [1.445, 6.813, 12.852], [1.41, 2.304, 13.692], [3.93, 5.732, 13.639], [3.942, 8.244, 14.272], [1.448, 9.856, 14.26], [1.41, 4.84, 14.666], [3.923, 3.212, 14.678], [3.943, 0.642, 15.28], [1.421, 7.417, 15.262], [3.94, 6.308, 16.1], [1.421, 1.709, 16.162], [0.156, 4.003, 16.759], [0.167, 9.061, 16.903], [2.682, 9.056, 16.907], [2.671, 4.009, 16.761], [1.417, 6.25, 17.464], [3.936, 1.757, 17.544]]}, "structure_relaxed_in_r2scan": {"lattice_angstrom": [[5.035, 0.0, 0.0], [0.0, 10.071, 0.0], [-1.151, 2.593, 30.881]], "species": ["Si", "Si", "Mo", "Mo", "Mo", "Mo", "Si", "Si", "Mo", "Mo", "Mo", "Mo", "Si", "Si", "C", "C", "C", "C", "C", "C", "C", "C", "C", "C", "C", "C", "C", "C", "C", "C", "C", "C", "C", "C", "C", "C", "C", "C", "C", "C", "C", "C", "C", "C", "C", "C", "C", "C", "C", "C", "C", "C", "C", "C", "C", "C", "C", "C", "C", "C", "C", "C", "C", "C", "C", "C", "C", "C", "C", "C", "C", "C", "C", "C", "C", "C", "C", "C", "C", "C", "C", "C", "C", "C", "C", "C", "C", "C", "C", "C", "C", "C", "C", "C", "C", "C", "C", "C", "C", "C", "C", "C", "C", "C", "C", "C", "C", "C", "C", "C", "C", "C", "C", "C", "C", "C", "C", "C", "C", "C", "C", "C", "C", "C", "C", "C", "C", "C", "C", "C", "C", "C", "C", "C", "C", "C", "C", "C", "C", "C", "C", "C", "C", "C", "C", "C", "C", "C", "C", "C", "C", "C", "C", "C", "C", "C", "C", "C", "C", "C", "C", "C", "C", "C", "C", "C", "C", "C", "C", "C", "C", "Mo", "Mo", "Mo", "Mo", "Si", "Si", "Mo", "Mo", "Si", "Mo", "Mo", "Si", "Mo", "Mo", "Si", "Si", "Mo", "Mo", "Mo", "Mo", "Si", "Si", "Mo", "Mo", "Si", "Mo", "Mo", "Si", "Mo", "Mo"], "cartesian_positions_angstrom": [[0.005, 4.658, -12.397], [2.519, 8.146, -12.294], [5.037, 2.063, -12.028], [2.522, 0.664, -11.994], [5.037, 7.117, -11.444], [2.521, 5.639, -11.454], [2.52, 3.181, -10.93], [5.039, 9.576, -10.872], [0.002, 4.02, -9.911], [2.52, 8.804, -9.769], [1.241, 1.395, -9.582], [3.801, 1.395, -9.583], [3.775, 6.242, -9.37], [1.266, 6.241, -9.37], [1.306, 7.561, -8.039], [3.736, 7.562, -8.038], [3.75, 0.02, -8.023], [1.29, 0.021, -8.022], [3.804, 2.91, -7.933], [1.24, 2.911, -7.935], [1.225, 4.613, -7.936], [3.814, 4.612, -7.938], [5.039, 7.586, -7.221], [0.002, 10.032, -7.209], [2.52, 7.535, -7.144], [2.52, -0.001, -7.148], [2.52, 4.94, -7.138], [2.521, 2.623, -7.113], [5.041, 2.614, -7.082], [0.0, 4.938, -7.079], [5.037, 1.283, -6.283], [5.036, 6.276, -6.285], [2.519, 6.257, -6.264], [5.041, 8.805, -6.26], [2.519, 1.294, -6.269], [2.522, 8.806, -6.233], [2.52, 3.785, -6.139], [5.036, 3.775, -6.106], [3.778, 1.272, -5.372], [1.257, 6.283, -5.367], [1.26, 1.274, -5.371], [3.78, 6.285, -5.366], [3.783, 8.814, -5.36], [1.262, 8.812, -5.358], [1.263, 3.78, -5.28], [3.775, 3.78, -5.278], [1.258, 0.006, -4.466], [3.777, 7.555, -4.465], [3.777, 0.006, -4.465], [1.258, 7.552, -4.465], [1.258, 5.04, -4.436], [1.259, 2.515, -4.435], [3.777, 5.042, -4.436], [3.777, 2.513, -4.436], [2.518, 7.553, -3.561], [2.518, 0.0, -3.561], [2.518, 2.518, -3.561], [2.518, 5.036, -3.561], [0.0, 7.553, -3.561], [0.0, 0.0, -3.561], [0.0, 2.518, -3.561], [5.036, 5.036, -3.561], [2.518, 8.812, -2.67], [2.518, 1.259, -2.67], [2.518, 3.777, -2.67], [2.518, 6.294, -2.67], [0.0, 8.812, -2.67], [0.0, 1.259, -2.67], [5.036, 3.777, -2.67], [5.036, 6.294, -2.67], [3.777, 6.294, -1.78], [3.777, 8.812, -1.78], [3.777, 1.259, -1.78], [3.777, 3.777, -1.78], [1.259, 6.294, -1.78], [1.259, 8.812, -1.78], [1.259, 1.259, -1.78], [1.259, 3.777, -1.78], [3.777, 7.553, -0.89], [3.777, 10.071, -0.89], [3.777, 2.518, -0.89], [3.777, 5.036, -0.89], [1.259, 7.553, -0.89], [1.259, 10.071, -0.89], [1.259, 2.518, -0.89], [1.259, 5.036, -0.89], [0.0, 5.036, 0.0], [0.0, 7.553, 0.0], [0.0, 0.0, 0.0], [0.0, 2.518, 0.0], [2.518, 5.036, 0.0], [2.518, 7.553, 0.0], [2.518, 0.0, 0.0], [2.518, 2.518, 0.0], [0.0, 6.294, 0.89], [0.0, 8.812, 0.89], [0.0, 1.259, 0.89], [5.036, 3.777, 0.89], [2.518, 6.294, 0.89], [2.518, 8.812, 0.89], [2.518, 1.259, 0.89], [2.518, 3.777, 0.89], [1.259, 3.777, 1.78], [1.259, 6.294, 1.78], [1.259, 8.812, 1.78], [1.259, 1.259, 1.78], [3.777, 3.777, 1.78], [3.777, 6.294, 1.78], [3.777, 8.812, 1.78], [3.777, 1.259, 1.78], [1.259, 5.036, 2.67], [1.259, 7.553, 2.67], [1.259, 0.0, 2.67], [1.259, 2.518, 2.67], [3.777, 5.036, 2.67], [3.777, 7.553, 2.67], [3.777, 0.0, 2.67], [3.777, 2.518, 2.67], [2.518, 2.518, 3.561], [2.518, 5.036, 3.561], [2.518, 7.553, 3.561], [2.518, 0.0, 3.561], [5.036, 2.518, 3.561], [5.036, 5.036, 3.561], [5.036, 7.553, 3.561], [0.0, 0.0, 3.561], [5.03, 6.285, 4.44], [5.035, 8.82, 4.439], [2.524, 8.819, 4.44], [2.514, 6.289, 4.443], [0.004, 3.776, 4.46], [2.521, 3.777, 4.46], [0.001, 1.258, 4.462], [2.523, 1.258, 4.463], [1.247, 6.289, 5.32], [3.776, 6.286, 5.329], [3.782, 8.821, 5.326], [1.259, 8.824, 5.317], [3.782, 3.774, 5.36], [3.782, 1.258, 5.359], [1.262, 3.778, 5.36], [1.26, 1.255, 5.363], [1.244, 7.56, 6.165], [3.777, 7.556, 6.179], [3.781, 5.038, 6.247], [1.258, 5.048, 6.237], [3.783, 2.512, 6.256], [3.783, 10.064, 6.244], [1.263, 2.52, 6.257], [1.258, 10.055, 6.255], [2.482, 7.543, 7.01], [0.012, 7.573, 7.064], [2.516, 5.044, 7.153], [5.04, 2.532, 7.168], [2.53, 2.525, 7.162], [5.044, 5.055, 7.161], [2.529, 10.038, 7.141], [5.029, 10.045, 7.167], [2.532, 8.72, 7.916], [2.505, 6.357, 7.982], [0.012, 6.383, 8.008], [2.519, 3.79, 8.02], [5.04, 3.799, 8.023], [0.015, 1.242, 8.071], [5.013, 8.774, 8.046], [2.526, 1.232, 8.068], [3.664, 8.318, 8.796], [3.763, 6.723, 8.826], [1.274, 6.514, 8.824], [3.784, 1.198, 8.874], [1.279, 1.187, 8.958], [1.317, 3.316, 9.766], [3.836, 4.502, 9.717], [1.421, 8.596, 9.744], [3.959, 9.768, 10.293], [3.875, 2.187, 10.572], [1.336, 5.809, 10.556], [3.866, 6.718, 11.273], [1.352, 1.184, 11.255], [2.609, 8.968, 12.157], [2.599, 3.976, 12.141], [0.096, 3.991, 12.142], [0.174, 8.948, 12.19], [3.888, 1.196, 12.894], [1.37, 6.75, 12.836], [1.353, 2.254, 13.691], [3.869, 5.67, 13.672], [3.88, 8.189, 14.263], [1.379, 9.8, 14.268], [1.367, 4.736, 14.706], [3.883, 3.161, 14.722], [3.894, 0.552, 15.302], [1.371, 7.355, 15.27], [3.883, 6.22, 16.145], [1.371, 1.674, 16.177], [0.114, 3.949, 16.793], [0.121, 9.0, 16.911], [2.622, 9.0, 16.914], [2.62, 3.95, 16.793], [1.367, 6.189, 17.482], [3.885, 1.709, 17.518]]}}, {"contact_face": "(101)", "contact_strains_percent": [4.5, -6.9], "area_angstrom2": 50.7, "formula": "C158Mo30Si18", "electron_barrier_eV": 4.4, "hole_barrier_eV": 0.9, "interface_energy_J_per_m2": 4.09, "k_mesh": [4, 4, 1], "largest_force_eV_per_angstrom": 0.23, "relaxation_settled": true, "thickest_mixed_layer_angstrom": 0.0, "contact_atoms": 48, "contact_atoms_over_3.6_angstrom_from_the_semiconductors": 32, "structure_from_the_learned_potential": {"lattice_angstrom": [[5.035, 5.035, 0.0], [-5.035, 5.035, 0.0], [1.123, -3.69, 31.478]], "species": ["Mo", "Si", "Mo", "Mo", "Si", "Mo", "Mo", "Mo", "Mo", "Si", "Mo", "Si", "Si", "Mo", "C", "C", "C", "C", "C", "C", "C", "C", "C", "C", "C", "C", "C", "C", "C", "C", "C", "C", "C", "C", "C", "C", "C", "C", "C", "C", "C", "C", "C", "C", "C", "C", "C", "C", "C", "C", "C", "C", "C", "C", "C", "C", "C", "C", "C", "C", "C", "C", "C", "C", "C", "C", "C", "C", "C", "C", "C", "C", "C", "C", "C", "C", "C", "C", "C", "C", "C", "C", "C", "C", "C", "C", "C", "C", "C", "C", "C", "C", "C", "C", "C", "C", "C", "C", "C", "C", "C", "C", "C", "C", "C", "C", "C", "C", "C", "C", "C", "C", "C", "C", "C", "C", "C", "C", "C", "C", "C", "C", "C", "C", "C", "C", "C", "C", "C", "C", "C", "C", "C", "C", "C", "C", "C", "C", "C", "C", "C", "C", "C", "C", "C", "C", "C", "C", "C", "C", "C", "C", "C", "C", "C", "C", "C", "C", "C", "C", "C", "C", "C", "C", "C", "C", "C", "C", "C", "C", "C", "C", "Mo", "Si", "Si", "Mo", "Si", "Mo", "Mo", "Mo", "Mo", "Si", "Mo", "Mo", "Si", "Mo", "Si", "Mo", "Mo", "Si", "Mo", "Mo", "Si", "Mo", "Si", "Mo", "Mo", "Si", "Mo", "Mo", "Si", "Mo", "Si", "Mo", "Mo", "Si"], "cartesian_positions_angstrom": [[0.204, 5.428, -12.097], [-0.578, 7.742, -11.938], [-0.482, 2.726, -11.921], [-4.846, 5.041, -11.864], [-2.343, 4.514, -11.558], [2.284, 3.778, -11.314], [1.439, 7.668, -10.329], [-1.377, 6.325, -9.88], [3.762, 6.089, -9.776], [1.197, 2.118, -9.717], [-0.932, 3.751, -9.64], [1.221, 5.375, -9.614], [-0.86, 8.713, -9.544], [-3.65, 4.794, -8.907], [1.295, 7.759, -8.047], [-1.251, 7.564, -8.017], [-1.313, 5.067, -7.999], [-1.242, 2.474, -7.982], [1.235, 2.937, -7.934], [3.778, 5.105, -7.944], [1.229, 4.606, -7.911], [0.024, 7.56, -7.192], [2.522, 7.555, -7.175], [2.529, 2.576, -7.149], [5.004, 5.02, -7.13], [-0.018, 4.981, -7.107], [2.505, 4.961, -7.111], [-2.482, 5.038, -7.109], [-0.009, 2.554, -7.108], [-2.542, 6.306, -6.26], [0.014, 6.286, -6.265], [2.491, 6.284, -6.262], [0.023, 1.26, -6.253], [0.015, 8.812, -6.234], [-2.512, 3.78, -6.225], [2.558, 3.767, -6.172], [-0.059, 3.769, -6.165], [3.771, 6.29, -5.362], [-1.258, 6.303, -5.363], [1.253, 6.295, -5.356], [1.255, 1.263, -5.353], [1.265, 8.815, -5.346], [-1.233, 8.805, -5.322], [1.254, 3.774, -5.324], [-1.281, 3.764, -5.305], [-3.773, 5.041, -4.456], [1.261, 7.555, -4.456], [-1.267, 2.502, -4.443], [3.781, 5.035, -4.452], [1.258, 5.037, -4.45], [-1.264, 5.038, -4.454], [-1.252, 7.55, -4.449], [1.256, 2.514, -4.448], [0.0, 0.0, -3.561], [0.0, 2.518, -3.561], [-2.518, 2.518, -3.561], [-2.518, 5.036, -3.561], [2.518, 2.518, -3.561], [2.518, 5.036, -3.561], [0.0, 5.036, -3.561], [0.0, 7.553, -3.561], [0.0, 1.259, -2.67], [0.0, 3.777, -2.67], [-2.518, 3.777, -2.67], [-2.518, 6.294, -2.67], [2.518, 3.777, -2.67], [2.518, 6.294, -2.67], [0.0, 6.294, -2.67], [0.0, 8.812, -2.67], [-3.777, 3.777, -1.78], [1.259, 1.259, -1.78], [-1.259, 1.259, -1.78], [-1.259, 3.777, -1.78], [-1.259, 6.294, -1.78], [3.777, 3.777, -1.78], [1.259, 3.777, -1.78], [1.259, 6.294, -1.78], [-3.777, 5.036, -0.89], [1.259, 2.518, -0.89], [-1.259, 2.518, -0.89], [-1.259, 5.036, -0.89], [-1.259, 7.553, -0.89], [3.777, 5.036, -0.89], [1.259, 5.036, -0.89], [1.259, 7.553, -0.89], [-2.518, 2.518, 0.0], [-2.518, 5.036, 0.0], [0.0, 0.0, 0.0], [0.0, 2.518, 0.0], [0.0, 5.036, 0.0], [0.0, 7.553, 0.0], [2.518, 2.518, 0.0], [2.518, 5.036, 0.0], [-2.518, 3.777, 0.89], [-2.518, 6.294, 0.89], [0.0, 1.259, 0.89], [0.0, 3.777, 0.89], [0.0, 6.294, 0.89], [0.0, 8.812, 0.89], [2.518, 3.777, 0.89], [2.518, 6.294, 0.89], [-1.259, 1.259, 1.78], [-1.259, 3.777, 1.78], [-3.777, 3.777, 1.78], [1.259, 1.259, 1.78], [1.259, 3.777, 1.78], [1.259, 6.294, 1.78], [-1.259, 6.294, 1.78], [3.777, 3.777, 1.78], [-1.259, 2.518, 2.67], [-1.259, 5.036, 2.67], [-3.777, 5.036, 2.67], [1.259, 2.518, 2.67], [1.259, 5.036, 2.67], [1.259, 7.553, 2.67], [-1.259, 7.553, 2.67], [3.777, 5.036, 2.67], [0.0, 0.0, 3.561], [0.0, 2.518, 3.561], [-2.518, 2.518, 3.561], [-2.518, 5.036, 3.561], [2.518, 2.518, 3.561], [2.518, 5.036, 3.561], [0.0, 5.036, 3.561], [0.0, 7.553, 3.561], [0.005, 6.298, 4.447], [2.514, 6.298, 4.447], [-2.521, 3.774, 4.452], [2.515, 3.773, 4.451], [0.009, 1.264, 4.449], [0.012, 3.77, 4.451], [-2.521, 6.297, 4.45], [0.008, 8.81, 4.451], [1.255, 8.811, 5.354], [-1.256, 6.31, 5.332], [1.265, 6.305, 5.338], [1.268, 3.768, 5.347], [-1.252, 3.779, 5.333], [1.255, 1.268, 5.351], [3.78, 6.301, 5.332], [3.777, 3.784, 5.335], [1.279, 5.043, 6.197], [-3.799, 5.043, 6.222], [-1.25, 5.046, 6.201], [-1.263, 7.563, 6.234], [-1.261, 2.521, 6.235], [3.774, 5.044, 6.227], [1.265, 7.551, 6.256], [1.248, 2.511, 6.269], [0.054, 5.051, 7.059], [-2.545, 5.045, 7.066], [2.517, 5.034, 7.112], [5.015, 5.04, 7.13], [-2.49, 2.524, 7.15], [-0.034, 7.554, 7.137], [-2.495, 7.541, 7.156], [-0.032, 2.534, 7.159], [2.48, 3.779, 7.995], [-2.515, 3.843, 8.002], [0.02, 3.839, 8.0], [0.013, 6.27, 8.0], [0.02, 8.824, 8.02], [-2.541, 6.234, 8.044], [2.514, 6.294, 8.062], [-0.03, 1.259, 8.082], [-1.234, 4.2, 8.805], [-1.237, 5.878, 8.823], [1.246, 8.747, 8.835], [1.246, 6.342, 8.878], [1.318, 3.75, 8.892], [-3.795, 6.283, 8.914], [3.737, 6.094, 8.942], [3.642, 4.022, 9.798], [-4.186, 5.138, 10.436], [-1.233, 3.44, 10.51], [0.939, 5.064, 10.531], [-1.202, 6.69, 10.605], [1.264, 7.763, 10.668], [1.373, 2.485, 10.773], [3.584, 6.184, 11.227], [-2.298, 5.039, 12.207], [2.334, 4.3, 12.454], [-0.198, 8.811, 12.756], [0.476, 6.091, 12.81], [0.566, 1.076, 12.832], [-0.209, 3.392, 12.984], [-2.774, 2.864, 13.203], [-2.207, 7.279, 13.688], [3.347, 5.962, 14.292], [-1.136, 5.24, 14.686], [-3.681, 4.769, 14.944], [0.556, 7.094, 15.056], [0.544, 2.059, 15.074], [1.337, 4.399, 15.193], [3.918, 3.932, 15.499], [-1.707, 3.177, 15.853], [-2.216, 6.985, 16.517], [2.234, 6.23, 16.874], [-0.222, 0.727, 17.174], [0.559, 8.102, 17.312], [0.567, 3.069, 17.296], [-0.237, 5.394, 17.423], [-2.781, 4.921, 17.681], [2.803, 4.199, 18.079], [-1.713, 2.882, 18.686], [-1.145, 7.3, 19.17]]}, "structure_relaxed_in_r2scan": {"lattice_angstrom": [[5.035, 5.035, 0.0], [-5.035, 5.035, 0.0], [1.019, -3.7, 31.42]], "species": ["Mo", "Si", "Mo", "Mo", "Si", "Mo", "Mo", "Mo", "Mo", "Si", "Mo", "Si", "Si", "Mo", "C", "C", "C", "C", "C", "C", "C", "C", "C", "C", "C", "C", "C", "C", "C", "C", "C", "C", "C", "C", "C", "C", "C", "C", "C", "C", "C", "C", "C", "C", "C", "C", "C", "C", "C", "C", "C", "C", "C", "C", "C", "C", "C", "C", "C", "C", "C", "C", "C", "C", "C", "C", "C", "C", "C", "C", "C", "C", "C", "C", "C", "C", "C", "C", "C", "C", "C", "C", "C", "C", "C", "C", "C", "C", "C", "C", "C", "C", "C", "C", "C", "C", "C", "C", "C", "C", "C", "C", "C", "C", "C", "C", "C", "C", "C", "C", "C", "C", "C", "C", "C", "C", "C", "C", "C", "C", "C", "C", "C", "C", "C", "C", "C", "C", "C", "C", "C", "C", "C", "C", "C", "C", "C", "C", "C", "C", "C", "C", "C", "C", "C", "C", "C", "C", "C", "C", "C", "C", "C", "C", "C", "C", "C", "C", "C", "C", "C", "C", "C", "C", "C", "C", "C", "C", "C", "C", "C", "C", "Mo", "Si", "Si", "Mo", "Si", "Mo", "Mo", "Mo", "Mo", "Si", "Mo", "Mo", "Si", "Mo", "Si", "Mo", "Mo", "Si", "Mo", "Mo", "Si", "Mo", "Si", "Mo", "Mo", "Si", "Mo", "Mo", "Si", "Mo", "Si", "Mo", "Mo", "Si"], "cartesian_positions_angstrom": [[0.292, 5.449, -12.081], [-0.534, 7.765, -11.919], [-0.457, 2.701, -11.872], [-4.726, 5.043, -11.878], [-2.194, 4.496, -11.498], [2.291, 3.789, -11.324], [1.494, 7.727, -10.361], [-1.331, 6.392, -9.903], [3.832, 6.084, -9.788], [1.247, 2.082, -9.738], [-0.708, 3.806, -9.558], [1.305, 5.466, -9.596], [-0.855, 8.76, -9.519], [-3.563, 4.768, -8.886], [1.299, 7.779, -8.031], [-1.236, 7.619, -7.998], [-1.325, 5.071, -7.999], [-1.238, 2.481, -7.993], [1.236, 2.958, -7.94], [3.76, 5.049, -7.926], [1.225, 4.606, -7.907], [0.031, 7.57, -7.182], [2.532, 7.561, -7.172], [2.533, 2.585, -7.149], [5.01, 5.016, -7.148], [-0.027, 4.989, -7.112], [2.507, 4.972, -7.107], [-2.467, 5.04, -7.084], [-0.007, 2.558, -7.113], [-2.536, 6.318, -6.263], [0.017, 6.296, -6.268], [2.503, 6.29, -6.262], [0.025, 1.258, -6.262], [0.014, 8.821, -6.229], [-2.504, 3.783, -6.216], [2.545, 3.773, -6.173], [-0.056, 3.776, -6.171], [3.777, 6.296, -5.358], [-1.252, 6.309, -5.364], [1.262, 6.294, -5.357], [1.259, 1.259, -5.353], [1.264, 8.814, -5.345], [-1.241, 8.81, -5.321], [1.253, 3.773, -5.318], [-1.274, 3.773, -5.304], [-3.773, 5.036, -4.452], [1.259, 7.555, -4.456], [-1.264, 2.514, -4.442], [3.784, 5.04, -4.451], [1.256, 5.036, -4.449], [-1.265, 5.045, -4.449], [-1.252, 7.552, -4.448], [1.255, 2.515, -4.448], [0.0, 0.0, -3.561], [0.0, 2.518, -3.561], [-2.518, 2.518, -3.561], [-2.518, 5.036, -3.561], [2.518, 2.518, -3.561], [2.518, 5.036, -3.561], [0.0, 5.036, -3.561], [0.0, 7.553, -3.561], [0.0, 1.259, -2.67], [0.0, 3.777, -2.67], [-2.518, 3.777, -2.67], [-2.518, 6.294, -2.67], [2.518, 3.777, -2.67], [2.518, 6.294, -2.67], [0.0, 6.294, -2.67], [0.0, 8.812, -2.67], [-3.777, 3.777, -1.78], [1.259, 1.259, -1.78], [-1.259, 1.259, -1.78], [-1.259, 3.777, -1.78], [-1.259, 6.294, -1.78], [3.777, 3.777, -1.78], [1.259, 3.777, -1.78], [1.259, 6.294, -1.78], [-3.777, 5.036, -0.89], [1.259, 2.518, -0.89], [-1.259, 2.518, -0.89], [-1.259, 5.036, -0.89], [-1.259, 7.553, -0.89], [3.777, 5.036, -0.89], [1.259, 5.036, -0.89], [1.259, 7.553, -0.89], [-2.518, 2.518, 0.0], [-2.518, 5.036, 0.0], [0.0, 0.0, 0.0], [0.0, 2.518, 0.0], [0.0, 5.036, 0.0], [0.0, 7.553, 0.0], [2.518, 2.518, 0.0], [2.518, 5.036, 0.0], [-2.518, 3.777, 0.89], [-2.518, 6.294, 0.89], [0.0, 1.259, 0.89], [0.0, 3.777, 0.89], [0.0, 6.294, 0.89], [0.0, 8.812, 0.89], [2.518, 3.777, 0.89], [2.518, 6.294, 0.89], [-1.259, 1.259, 1.78], [-1.259, 3.777, 1.78], [-3.777, 3.777, 1.78], [1.259, 1.259, 1.78], [1.259, 3.777, 1.78], [1.259, 6.294, 1.78], [-1.259, 6.294, 1.78], [3.777, 3.777, 1.78], [-1.259, 2.518, 2.67], [-1.259, 5.036, 2.67], [-3.777, 5.036, 2.67], [1.259, 2.518, 2.67], [1.259, 5.036, 2.67], [1.259, 7.553, 2.67], [-1.259, 7.553, 2.67], [3.777, 5.036, 2.67], [0.0, 0.0, 3.561], [0.0, 2.518, 3.561], [-2.518, 2.518, 3.561], [-2.518, 5.036, 3.561], [2.518, 2.518, 3.561], [2.518, 5.036, 3.561], [0.0, 5.036, 3.561], [0.0, 7.553, 3.561], [0.004, 6.301, 4.448], [2.522, 6.301, 4.448], [-2.52, 3.773, 4.453], [2.517, 3.77, 4.45], [-0.004, 1.262, 4.449], [0.003, 3.771, 4.449], [-2.519, 6.298, 4.449], [-0.007, 8.807, 4.454], [1.248, 8.809, 5.342], [-1.255, 6.293, 5.335], [1.268, 6.304, 5.331], [1.265, 3.767, 5.34], [-1.255, 3.771, 5.34], [1.25, 1.263, 5.335], [3.776, 6.298, 5.346], [3.769, 3.775, 5.349], [1.277, 5.043, 6.191], [-3.797, 5.041, 6.209], [-1.253, 5.036, 6.21], [-1.258, 7.546, 6.243], [-1.259, 2.518, 6.253], [3.77, 5.038, 6.237], [1.255, 7.555, 6.25], [1.26, 2.503, 6.254], [0.059, 5.039, 7.06], [-2.548, 5.041, 7.066], [2.504, 5.032, 7.108], [5.021, 5.027, 7.122], [-2.505, 2.523, 7.15], [-0.026, 7.553, 7.153], [-2.495, 7.532, 7.156], [-0.01, 2.52, 7.157], [2.476, 3.775, 7.976], [-2.504, 3.839, 7.998], [0.032, 3.826, 8.004], [0.013, 6.256, 8.004], [0.024, 8.83, 8.04], [-2.533, 6.23, 8.043], [2.502, 6.29, 8.064], [-0.028, 1.245, 8.072], [-1.221, 4.206, 8.799], [-1.232, 5.854, 8.827], [1.276, 8.807, 8.817], [1.24, 6.337, 8.887], [1.333, 3.747, 8.891], [-3.799, 6.234, 8.892], [3.738, 6.074, 8.921], [3.565, 4.051, 9.779], [-4.178, 5.094, 10.411], [-1.301, 3.352, 10.489], [0.713, 5.012, 10.45], [-1.244, 6.734, 10.626], [1.208, 7.77, 10.679], [1.334, 2.426, 10.794], [3.544, 6.127, 11.252], [-2.289, 5.029, 12.215], [2.197, 4.322, 12.39], [-0.306, 8.81, 12.769], [0.46, 6.117, 12.763], [0.537, 1.053, 12.811], [-0.289, 3.369, 12.972], [-2.821, 2.86, 13.198], [-2.25, 7.313, 13.608], [3.305, 5.958, 14.31], [-1.168, 5.256, 14.647], [-3.706, 4.764, 14.929], [0.504, 7.092, 15.034], [0.525, 2.055, 15.044], [1.314, 4.394, 15.163], [3.888, 3.905, 15.461], [-1.734, 3.187, 15.825], [-2.279, 6.967, 16.486], [2.171, 6.248, 16.85], [-0.29, 0.725, 17.149], [0.519, 8.097, 17.277], [0.497, 3.063, 17.267], [-0.307, 5.39, 17.382], [-2.844, 4.897, 17.664], [2.753, 4.195, 18.001], [-1.763, 2.841, 18.703], [-1.192, 7.293, 19.113]]}}], "notes_on_the_results": {"notes": ["the search could add or remove atoms at the chemical potentials given, as if from a reservoir, and the interface energy includes what that gained; had the two crystals been their only source, with pure elements left over, the same cells would give 4.31 J/m², or less if those elements reacted in turn"]}, "run_times": ["structure search with the learned potential PET-MAD, 2 runs (201 to 206 atoms): 1,433 to 1,712 s each on 16 vCPUs (AMD EPYC).", "r²SCAN relaxation in our DFT code, 2 runs (201 to 206 atoms): 335 to 459 s each on 16 vCPUs (AMD EPYC).", "r²SCAN single point in our DFT code (201 atoms): 824 s on 16 vCPUs (Intel Xeon).", "r²SCAN single point in our DFT code (206 atoms): 164 s on 16 vCPUs (Intel Xeon)."]}